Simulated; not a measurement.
{"formula": "PbTeO3", "space_group": "P4_1", "property": "point defect", "of": {"defect": "N on O's site", "site": ["O", "4a", 0.0634, 0.8801, 0.9521]}, "method": {"name": "HSE06 supercell at one k-point, with the atoms held where r²SCAN left them after a search in PBEsol, and corrected for its size", "program": "VASP 6.6.1, with our DFT code for the band gap and the permittivities, and pydefect 0.10.1 for the correction"}, "notes": ["Only the nearest neighbours are listed, so longer bonds may be left out.", "In such a compound of Pb, HSE06's gap may be too wide as well as too narrow, and the levels' depths err with it.", "The remaining notes are on the crystal's structure and ground state.", "The gap in r²SCAN is typically 20 to 30% too narrow, by our tests.", "With spin–orbit coupling a gap in r²SCAN is usually too narrow, so it needn't be nearer the real one than the gap without."], "caution": "Some of these results are doubtful; see the notes after them.", "values": {"host_band_gap_eV": 3.82, "stable_charges": null, "transition_levels": [{"charges": "+3/+2", "above_valence_band_eV": 0.63, "below_conduction_band_eV": 3.19}, {"charges": "+2/-1", "above_valence_band_eV": null, "below_conduction_band_eV": null}]}, "structure": {"cell": {"a": 5.363, "c": 11.998}, "sites": [["Pb", "4a", 0.2442, 0.2441, 0], ["Te", "4a", 0.2497, 0.2562, 0.4913], ["O", "4a", 0.018, 0.6143, 0.3387], ["O", "4a", 0.0634, 0.8801, 0.9521], ["O", "4a", 0.1215, 0.4773, 0.5976]], "relaxed_in": "r²SCAN", "starting_structure": "a calculated one from the Materials Project"}, "ground_state": {"method": "r²SCAN", "program": "our DFT code", "energy_above_hull_meV_per_atom": 0, "magnetic_order": "none"}, "notes_on_the_results": {"notes": ["Charges from +3 to −1 were calculated, in a supercell of 80 atoms whose images lie 10.7 Å apart. There, at one mean-value k-point, away from Γ, VASP relaxed 19 defect structures with PBEsol, and then, with r²SCAN, the best at each charge that the defect held. A relaxation stops, often at its first step in the second functional, once it is predicted to gain under 4 meV more in the first or 8 meV in the second, and that gain is counted. One that runs out of steps may have up to 50 meV left. The size correction (after Kumagai and Oba) uses a static permittivity of 22 to 28 by axis. Of three sites it is on the one that is lowest at a charge of −1, by 0.10 and 0.12 eV in PBEsol. Its other charges were started only there, and on another site its levels may differ.", "VASP then ran HSE06 on five of the defect's structures and on the perfect cell, with the atoms held. Those are the states that were stable in r²SCAN or might become so, and the hybrid hasn't tested any other charge. The valence-band top is the perfect cell's highest level, moved by r²SCAN's step from its k-point to the true top, and the gap of 3.8 eV is HSE06's by our DFT code. These values leave out spin–orbit coupling, which narrows the ground state's gap by 0.19 eV.", "The study in r²SCAN has these doubts. The closed shell at a charge of +1 came out unstable beside a stable open one, from whose structure it wasn't started. So a lower form or spin of it may have been missed, and its energy and levels aren't settled. The hybrid ran only on its structures, so a level beside a charge of +1 isn't settled here either.", "As the Fermi level rises through the gap, the defect's charge seems to go from +3 to +2, then −1. (+3/+2) lies 0.63 eV above the valence-band top and 3.19 eV below the conduction-band bottom. (+2/−1) isn't settled, and came out 1.56 eV above the valence-band top and 2.27 eV below the conduction-band bottom. It takes more than one electron at once (negative U), and there the charge +1 lies 0.32 eV higher and 0 lies 0.25 eV higher.", "Counting from the valence-band top, the study from r²SCAN's energies, in the same gap, has (+3/+2) at 0.69 eV; (+2/−1) at 1.44 eV. Not all of that study's levels are settled.", "At a charge of −1, it has 1 Te at 1.91 Å and 2 Pb at 2.21 to 2.40 Å, where O had 1 Te at 1.89 Å and 1 Pb at 2.25 Å. At a charge of +2, with one unpaired electron and 85% of the atoms' spin on one N and one O, it has 1 O at 1.29 Å and 1 Pb at 2.41 Å, where O had 1 Te at 1.89 Å and 1 Pb at 2.25 Å (of which 1 Te is now 2.11 Å away), and lies 0.3 Å off the site, and one O atom has moved 1.7 Å towards the defect's site. At a charge of +3, it has 1 O at 1.21 Å, where O had 1 Te at 1.89 Å and 1 Pb at 2.25 Å (of which 1 Pb is now 2.56 Å away and 1 Te is now 2.21 Å away), and lies 0.3 Å off the site, and one O atom has moved 1.6 Å towards the defect's site.", "In r²SCAN another spin lay about as low at a charge of +3. The hybrid wasn't run with that spin, so such a charge may be more stable than it seems here."], "on_the_method": {"known_error": "Only two deep acceptors' levels were checked, which were 0.06 and 0.13 eV deeper than measured."}}, "run_times": {"this_property": ["Our DFT code, r²SCAN single point (20 atoms, 36 k-points): 16 s on 4 vCPUs (Intel Xeon 6975P-C).", "Our DFT code, HSE06 single point with band energies (20 atoms, 16 k-points, bands at 3 k-points): 86 s on 16 vCPUs (Intel Xeon).", "Our DFT code, r²SCAN single point with band energies (20 atoms, 64 k-points, bands at 4 k-points): 12 s on 4 vCPUs (AMD EPYC 9R45).", "Our DFT code, r²SCAN DFPT Γ-point phonons, permittivity and Born charges with their ground state (20 atoms, 36 k-points, further k-points of its own for the field's response): 4.5 min on 4 vCPUs (Intel Xeon Platinum 8375C).", "pydefect, finite-size charge corrections, 25 runs: 1 to 4 s each on 4 vCPUs (AMD EPYC), summing to 62 s.", "Its runs, timed or not, include those on the perfect crystal, and the semilocal search for the defect's structures."]}}